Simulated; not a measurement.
{"formula": "Hf2TiNiPd3As4", "space_group": "Pm", "property": "relaxed structure and formation energy", "method": {"name": "r²SCAN", "program": "dft", "known_error": "On compounds other than oxides and halides in our tests, it missed measured formation enthalpies by 0.06 eV per atom and volumes by 1.6% on average. Its competing phases and elements may have used any of our builds. Put on one zero, their energies agreed within 0.13 meV per atom in nine of ten, but about one magnetic run in fifty ended in another state."}, "notes": ["A learned potential took the relaxation's first steps, and DFT finished it. No distortion of lower symmetry was looked for, except any that an order of spins or orbitals brings, so the crystal may be unstable against one.", "The values with spin–orbit coupling rest on a further run, with no atom moved. All the others leave it out.", "The hull is built from a list of measured and predicted phases of these elements, in the same method. Most of those were relaxed by a learned potential and then loosely by DFT, which in a few left the potential's cell as it was.", "In our tests the cohesive energies of 22 transition metals missed by 0.4 eV per atom on average, and a compound carries its elements' errors in proportion.", "The states at the Fermi level are averaged over about 0.1 eV.", "A label such as Hf1 counts that element's sites, in the structure's order.", "The formation energy is relative to hcp Hf, ω-Ti (lower in r²SCAN than its usual form), ferromagnetic fcc Ni, fcc Pd (ferromagnetic in r²SCAN, unlike the real metal; the moments lower that metal by about 10 meV per Pd atom) and black As (not its usual form).", "Our list of phases has no other structure of this formula, so none was compared."], "values": {"formation_energy_eV_per_atom": -0.806, "energy_above_hull_meV_per_atom": 13, "cohesive_energy_eV_per_atom": 4.97, "band_gap_eV": 0.0, "states_at_fermi_level_per_eV_per_atom": 0.09, "unenhanced_sommerfeld_coefficient_mJ_per_K2_per_mol_of_atoms": 0.21, "density_g_per_cm3": 9.62, "volume_Å3_per_atom": 16.99, "magnetic_order": "none", "formation_energy_with_spin_orbit_eV_per_atom": -0.804, "band_gap_with_spin_orbit_eV": 0.0, "states_at_fermi_level_with_spin_orbit_per_eV_per_atom": 0.09, "dimensions_of_bonding": 3, "is_polar": true, "nearest_neighbours_Å": {"Ni–As": 2.39, "Pd–As": 2.48, "Ti–As": 2.49, "Hf–As": 2.71}, "neighbours": {"Hf1": "5 As (2 at 2.71, 1 at 2.78 and 2 at 2.83 Å), 4 Pd (1 at 2.83, 2 at 2.95 and 1 at 3.22 Å), 2 Ni at 2.91 Å, 2 Ti at 3.33 and 3.38 Å and 2 Hf at 3.51 Å [1 more As at 3.70 Å]", "Hf2": "5 As (2 at 2.73, 1 at 2.86 and 2 at 2.88 Å), 1 Ni at 2.83 Å, 5 Pd (2 at 2.89, 2 at 2.91 and 1 at 3.19 Å) and 2 Hf at 3.51 Å [1 more As at 3.80 Å]", "Ti": "5 As (1 at 2.49, 2 at 2.63 and 2 at 2.69 Å), 4 Pd (2 at 2.96, 1 at 3.04 and 1 at 3.23 Å), 2 Ni at 3.03 Å and 2 Hf at 3.33 and 3.38 Å", "Ni": "4 As (1 at 2.39, 2 at 2.45 and 1 at 2.62 Å), 2 Pd at 2.68 Å, 3 Hf (1 at 2.83 and 2 at 2.91 Å) and 2 Ti at 3.03 Å [NiAs₄ tetrahedron, angles 99 to 117°]", "Pd1": "4 As (1 at 2.50, 2 at 2.61 and 1 at 2.62 Å), 3 Hf (2 at 2.89 and 1 at 3.22 Å), 2 Pd at 2.90 Å and 1 Ti at 3.04 Å", "Pd2": "4 As (1 at 2.48, 2 at 2.50 and 1 at 2.60 Å), 2 Ni at 2.68 Å, 3 Hf (1 at 2.83 and 2 at 2.91 Å) and 1 Ti at 3.23 Å [PdAs₄ tetrahedron, angles 100 to 116°]", "Pd3": "4 As (2 at 2.49, 1 at 2.51 and 1 at 2.63 Å), 2 Pd at 2.90 Å, 3 Hf (2 at 2.95 and 1 at 3.19 Å) and 2 Ti at 2.96 Å", "As1": "2 Ni at 2.45 Å, 1 Ti at 2.49 Å, 2 Pd at 2.50 and 2.60 Å and 2 Hf at 2.88 Å", "As2": "4 Pd (1 at 2.48, 2 at 2.49 and 1 at 2.62 Å) and 3 Hf (2 at 2.73 and 1 at 2.78 Å)", "As3": "1 Ni at 2.39 Å, 3 Pd (2 at 2.61 and 1 at 2.63 Å), 2 Ti at 2.69 Å and 3 Hf (2 at 2.71 and 1 at 2.86 Å)", "As4": "3 Pd (2 at 2.50 and 1 at 2.51 Å), 1 Ni at 2.62 Å, 2 Ti at 2.63 Å and 2 Hf at 2.83 Å"}, "shortest_distances_of_other_pairs_Å": {"Ti–Ti": 3.83, "Ni–Ni": 3.83}, "lowest_mixture_of_other_formulas": [{"formula": "Hf3Pd4As4", "space_group": "Pm", "share_of_atoms": 0.641, "formation_energy_eV_per_atom": -0.847, "structure_is_from": "OQMD"}, {"formula": "Ti3Ni4As4", "space_group": "Pm", "share_of_atoms": 0.25, "formation_energy_eV_per_atom": -0.76, "structure_is_from": "OQMD"}, {"formula": "HfPd5As", "space_group": "P4/mmm", "share_of_atoms": 0.048, "formation_energy_eV_per_atom": -0.684, "structure_is_from": "Alexandria"}, {"formula": "TiAs", "space_group": "P6_3/mmc", "share_of_atoms": 0.045, "formation_energy_eV_per_atom": -1.06, "structure_is_from": "the Materials Project"}, {"formula": "PdAs2", "space_group": "Pa-3", "share_of_atoms": 0.015, "formation_energy_eV_per_atom": -0.345, "structure_is_from": "the Materials Project"}], "energy_above_that_mixture_meV_per_atom": 13}, "structure": {"cell": {"a": 6.451, "b": 3.832, "c": 7.56, "beta": 90.22}, "sites": [["Hf", "1a", 0, 0, 0], ["Hf", "1b", 0.0845, 0.5, 0.3827], ["Ti", "1a", 0.5032, 0, 0.8773], ["Ni", "1b", 0.1699, 0.5, 0.7498], ["Pd", "1a", 0.3898, 0, 0.2666], ["Pd", "1a", 0.9125, 0, 0.6326], ["Pd", "1b", 0.6875, 0.5, 0.1309], ["As", "1a", 0.3125, 0, 0.5903], ["As", "1a", 0.7917, 0, 0.3209], ["As", "1b", 0.2908, 0.5, 0.0484], ["As", "1b", 0.7688, 0.5, 0.8064]], "relaxed_in": "r²SCAN", "before_relaxation": {"source": "a calculated one from the Open Quantum Materials Database", "space_group": "Pm", "cell": {"a": 6.457, "b": 3.867, "c": 7.605, "beta": 90.14}, "sites": [["Hf", "1a", 0, 0, 0], ["Hf", "1b", 0.0826, 0.5, 0.3801], ["Ti", "1a", 0.5038, 0, 0.8756], ["Ni", "1b", 0.1738, 0.5, 0.7477], ["Pd", "1a", 0.3881, 0, 0.2621], ["Pd", "1a", 0.9119, 0, 0.6319], ["Pd", "1b", 0.6882, 0.5, 0.1304], ["As", "1a", 0.3159, 0, 0.5865], ["As", "1a", 0.7875, 0, 0.3216], ["As", "1b", 0.2915, 0.5, 0.0467], ["As", "1b", 0.768, 0.5, 0.804]]}}, "notes_on_the_results": {"notes": ["Through its 5 As, Hf1 shares edges with 4 Hf, 2 Ti, 2 Ni and 4 Pd, and corners with 4 Ti and 8 Pd. Through its 5 As, Hf2 shares edges with 4 Hf, 1 Ni and 5 Pd, and corners with 4 Ti, 3 Ni and 5 Pd. Through its 5 As, Ti shares edges with 2 Hf, 2 Ti, 2 Ni and 4 Pd, and corners with 8 Hf, 2 Ni and 6 Pd. Through its 4 As, Ni shares edges with 3 Hf, 2 Ti and 2 Pd, and corners with 3 Hf, 2 Ti, 2 Ni (Ni–As–Ni 103°) and 6 Pd. Through its 4 As, Pd1 shares edges with 3 Hf, 1 Ti and 2 Pd, and corners with 5 Hf, 3 Ti, 4 Ni and 4 Pd (Pd–As–Pd 95 to 117°). Through its 4 As, Pd2 shares edges with 3 Hf, 1 Ti and 2 Ni, and corners with 3 Hf, 3 Ti and 8 Pd (Pd–As–Pd 100 to 129°). Through its 4 As, Pd3 shares edges with 3 Hf, 2 Ti and 2 Pd, and corners with 5 Hf, 2 Ni and 6 Pd (Pd–As–Pd 101 to 129°).", "No lower state came from starting with parallel or opposed spins.", "It has no gap, as the valence and conduction bands overlap, by at least 0.21 eV.", "With spin–orbit coupling it has no gap, as the valence and conduction bands overlap by at least 0.17 eV. Without it there is none, as they overlap by at least 0.21 eV. The two overlaps come from different k-points, so a change in them needn't all be the coupling's."]}, "run_times": {"relaxation_and_ground_state": ["The learned potential PET-OMat, first guess at the structure, which DFT may not use (11 atoms): 9 s on 4 vCPUs (AMD EPYC).", "r²SCAN single point, 4 runs (11 atoms): from 22 s to 26 s (both of those: 192 k-points, light settings) on 4 vCPUs (AMD EPYC), summing to 96 s.", "r²SCAN single point, 8 runs: from 12 s (11 atoms, 168 k-points, spin-polarised, light settings) to 41 s (22 atoms, 84 k-points, spin-polarised, light settings) on 16 vCPUs (AMD EPYC), summing to 3.5 min.", "r²SCAN relaxation (11 atoms, 210 k-points, 6 steps): 23 s on 16 vCPUs (AMD EPYC).", "r²SCAN single point with band energies, 3 runs (11 atoms, 240 k-points): from 11 s (bands at 35 k-points) to 61 s (bands at 1,108 k-points) on 16 vCPUs (AMD EPYC), summing to 1.9 min.", "r²SCAN single point with band energies (11 atoms, 240 k-points, bands at 19 k-points): 43 s on 4 vCPUs (AMD EPYC).", "r²SCAN single point with density of states (11 atoms, 96 k-points, 768-point k-mesh for the density of states): 21 s on 16 vCPUs (AMD EPYC).", "r²SCAN+SOC single point with density of states (11 atoms, 96 k-points, 768-point k-mesh for the density of states): 73 s on 16 vCPUs (AMD EPYC).", "r²SCAN+SOC single point with band energies (11 atoms, 96 k-points, bands at 15 k-points): 26 s on 16 vCPUs (AMD EPYC).", "Together these used 2.2 vCPU-hours."]}}